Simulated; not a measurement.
{"material": "amorphous SiO₂/largely crystalline HfO₂ with an oxide layer of 75% Pb and 25% V", "family": "dipole layers between amorphous silica and largely crystalline hafnia", "design": {"dopant": "Pb", "codopant": "V", "share": 25}, "added_cations_1e14_per_cm2": {"Pb": 5.44, "V": 1.81}, "method": "Learned potentials made this structure. NEP89 quenched the two films, and PET-MAD relaxed them, and then, with every mass set to 25 u, melted the middle of the stack at 5000 K, held it at 3200 K for 4.5 ps, cooled it to 1400 K in 9 ps and then to 100 K, and relaxed it. r²SCAN at 500 eV (PAW, Γ point, dipole correction) then relaxed it for up to 12 steps, towards 0.12 eV/Å. Atoms tagged 0 stayed where the potentials put them, and those tagged 2 moved as one body. The undoped stacks' and crystalline oxides' values were calculated beforehand in the DFT code, with the same PAW files. A threshold shift is the vacuum step of a blank, which is the same stack with a layer of HfO₂, less this stack's.", "check_against_measurements": "This method missed its check: for six elements, differences between mean shifts were 0.32 V off, where 0.25 was allowed and predicting no change gives 0.44. That supports a large change's direction, and not its size. The other quantities are unchecked. No measured shift was compared for Pb. No measured shift was compared for V.", "limits": "There is no silicon channel, gate metal or fixed charge, and the layer was put at the interface by hand. The potentials have no explicit long-range electrostatics. PET-MAD's energies favour large dipoles more than r²SCAN's do, so it probably exaggerates differences between layers. The slab's free faces can set its gap. The melt's height is fixed by an assumed volume for each oxide, which the added thickness mostly repeats.", "note": "This is one small glass. Its step scatters from glass to glass by 0.6 to 1.2 V, depending on the layer, so only the mean of many is a prediction. A state's shares are as the DFT code divides it among the atoms, and another division would give other shares.", "zero_of_the_shifts": "The blank only adds HfO₂ to HfO₂, which should shift nothing, yet its vacuum step lies 0.26 ± 0.05 V from that of the stack with no layer, for an unknown cause. So the zero of these shifts is unsure by about that much, and those from the blank were mostly more negative than the measured ones.", "threshold_shift_of_all_cells_V": {"mean": -0.784, "standard_error": 0.07, "cells": 127, "mean_from_the_stack_with_no_layer": -0.523}, "r2SCAN": {"vacuum_step_hafnia_less_silica_eV": -1.264, "slab_gap_eV": 2.905, "highest_filled_state_shares": {"O": 0.77, "Si": 0.03, "Hf": 0.0, "V": 0.0, "Pb": 0.19}, "lowest_empty_state_shares": {"O": 0.24, "Si": 0.0, "Hf": 0.01, "V": 0.68, "Pb": 0.07}, "threshold_shift_V": 0.162, "largest_force_left_eV_per_angstrom": 0.05, "dopants": {"Pb": {"effective_coordination_number": 3.47, "oxygen_bond_angstrom": 2.352, "share_of_its_oxygens_on_Si": 0.44, "share_of_its_oxygens_on_Hf": 0.44}, "V": {"effective_coordination_number": 3.73, "oxygen_bond_angstrom": 1.715, "share_of_its_oxygens_on_Si": 0.0, "share_of_its_oxygens_on_Hf": 0.62}}, "Si_O_Si_bridges": 45, "oxygens_on_one_Si": 6, "O_O_bonds": 0}, "structure_from_the_learned_potentials": {"cell_angstrom": [10.5, 10.5, 30.0], "elements": "O Si O Si O O Si Si O Si O Si O O O O Si O O O O Si Si O O O Si O O O O O Si O O O O Si O O O O Si O O Si Si Si O O O Si O O Si O O O O O O Si Si O O O O O Si Si Si Si O O O O O Hf O Hf O Hf O O O O Hf O O O Hf O O O Hf Hf O O O O O Hf O O O Hf O O O O O Hf Hf Hf Hf Hf Hf O O Hf O O O O Hf Hf O Hf O O Hf O Hf O O O O Hf Hf Hf O O O O O O V O Pb O V Pb Pb Pb O O Pb O O O O Pb O", "tags": "1100011110000011101010000110011010101000100101000000110010011111111111001212111211112212122112111112212212221221121221222122121222221111221212111111111111111111111", "positions_angstrom": [[2.035, 10.057, 13.344], [6.473, 2.109, 11.316], [5.775, 4.204, 5.67], [0.482, 7.724, 6.314], [7.397, 4.171, 7.68], [2.865, 3.615, 10.051], [5.456, 9.854, 10.752], [1.693, 8.625, 14.116], [5.642, 3.273, 12.184], [7.151, 4.893, 6.233], [1.87, 5.605, 8.549], [2.647, 4.184, 8.559], [4.549, 8.046, 6.571], [10.038, 4.964, 7.545], [6.714, 2.551, 9.764], [6.528, 5.631, 10.916], [6.271, 6.89, 10.024], [0.224, 9.252, 5.769], [7.74, 7.622, 9.723], [6.677, 8.81, 7.684], [5.656, 0.714, 11.672], [1.114, 0.074, 6.222], [10.056, 5.0, 5.914], [2.691, 8.866, 8.474], [0.391, 0.531, 7.59], [0.573, 3.494, 11.325], [2.097, 2.935, 11.297], [0.072, 7.45, 7.889], [1.223, 1.496, 5.44], [10.236, 5.752, 10.064], [10.386, 0.697, 12.396], [8.544, 4.627, 5.409], [2.716, 8.887, 10.081], [0.797, 4.043, 5.433], [2.122, 1.34, 11.228], [3.434, 2.932, 5.725], [6.564, 10.21, 9.634], [5.918, 7.465, 7.202], [4.088, 4.281, 7.824], [10.306, 6.548, 5.431], [4.059, 5.556, 12.233], [8.363, 1.619, 7.775], [0.286, 5.98, 8.57], [7.996, 1.915, 11.9], [2.669, 10.062, 6.275], [4.325, 4.063, 12.858], [9.507, 0.617, 8.397], [7.537, 9.067, 9.03], [5.611, 6.534, 8.495], [2.092, 7.518, 6.262], [8.942, 9.605, 8.502], [4.738, 3.371, 6.627], [8.435, 9.811, 11.435], [9.7, 1.147, 9.929], [7.131, 2.637, 8.165], [1.788, 3.089, 7.687], [9.366, 5.235, 12.496], [5.706, 2.26, 7.398], [6.842, 6.506, 6.265], [2.947, 3.246, 12.638], [3.871, 9.939, 10.454], [9.078, 0.782, 11.408], [2.816, 6.593, 12.114], [2.929, 7.414, 10.714], [1.41, 5.802, 12.075], [2.763, 7.565, 13.41], [5.61, 8.194, 10.91], [1.338, 9.449, 10.844], [1.363, 0.164, 12.003], [0.09, 5.035, 11.514], [1.808, 2.898, 6.049], [3.081, 8.616, 6.909], [0.391, 0.257, 18.961], [2.066, 9.036, 24.587], [5.573, 2.759, 20.744], [5.566, 9.034, 24.583], [5.951, 9.902, 17.138], [0.34, 6.874, 20.475], [0.383, 8.254, 18.802], [3.817, 2.636, 24.149], [2.023, 2.759, 20.59], [3.813, 1.675, 20.42], [9.06, 0.238, 20.894], [2.053, 8.048, 20.739], [3.819, 4.106, 22.758], [7.318, 4.104, 22.767], [5.559, 4.248, 19.271], [2.075, 6.593, 24.531], [2.114, 5.487, 20.886], [0.316, 4.108, 22.77], [7.316, 2.632, 24.153], [3.715, 8.277, 18.822], [5.67, 0.24, 20.719], [9.066, 6.592, 24.538], [3.773, 6.885, 20.446], [0.312, 1.647, 20.423], [4.59, 4.234, 14.431], [0.32, 5.501, 19.048], [3.79, 5.592, 18.871], [2.07, 3.784, 24.579], [7.32, 1.379, 22.567], [5.382, 9.428, 19.137], [3.824, 6.634, 22.572], [0.309, 1.382, 22.572], [7.34, 5.675, 18.9], [5.569, 5.223, 23.055], [0.314, 9.354, 22.773], [7.319, 6.632, 22.576], [5.474, 8.002, 20.649], [3.815, 9.354, 22.766], [9.064, 3.783, 24.587], [9.049, 4.318, 19.259], [2.073, 4.257, 19.136], [3.818, 7.885, 24.159], [2.058, 9.5, 19.316], [0.316, 7.887, 24.166], [9.066, 5.224, 23.062], [2.054, 0.237, 20.937], [5.568, 1.34, 24.519], [7.316, 7.884, 24.163], [3.815, 1.379, 22.567], [9.112, 2.793, 20.679], [7.318, 9.351, 22.768], [5.568, 6.59, 24.532], [9.193, 9.459, 19.254], [0.315, 2.636, 24.157], [3.869, 3.084, 18.916], [5.567, 10.468, 23.05], [0.318, 6.635, 22.581], [9.064, 9.035, 24.591], [2.065, 10.471, 23.056], [5.564, 3.782, 24.579], [7.301, 6.988, 20.448], [7.337, 3.951, 15.186], [8.929, 9.446, 17.041], [9.025, 5.518, 20.925], [2.064, 1.344, 24.523], [9.065, 10.471, 23.056], [7.344, 1.711, 20.456], [2.069, 5.224, 23.057], [7.302, 8.567, 19.092], [9.062, 1.341, 24.53], [0.269, 3.004, 18.712], [5.548, 5.506, 20.887], [5.678, 4.516, 17.126], [2.048, 4.426, 17.028], [7.544, 0.023, 17.062], [3.709, 0.281, 18.954], [0.285, 3.187, 16.421], [0.135, 8.23, 13.826], [7.417, 4.984, 16.528], [5.507, 2.609, 15.717], [7.241, 5.488, 13.018], [10.31, 7.651, 16.259], [7.784, 0.609, 18.718], [9.066, 4.562, 17.138], [3.722, 5.836, 16.434], [1.836, 8.56, 15.723], [9.136, 8.007, 20.686], [7.289, 3.155, 18.965], [7.455, 6.468, 15.885], [9.719, 8.048, 11.678], [7.66, 1.227, 15.97]]}, "structure_after_r2SCAN": {"cell_angstrom": [10.5, 10.5, 30.0], "elements": "O Si O Si O O Si Si O Si O Si O O O O Si O O O O Si Si O O O Si O O O O O Si O O O O Si O O O O Si O O Si Si Si O O O Si O O Si O O O O O O Si Si O O O O O Si Si Si Si O O O O O Hf O Hf O Hf O O O O Hf O O O Hf O O O Hf Hf O O O O O Hf O O O Hf O O O O O Hf Hf Hf Hf Hf Hf O O Hf O O O O Hf Hf O Hf O O Hf O Hf O O O O Hf Hf Hf O O O O O O V O Pb O V Pb Pb Pb O O Pb O O O O Pb O", "tags": "1100011110000011101010000110011010101000100101000000110010011111111111001212111211112212122112111112212212221221121221222122121222221111221212111111111111111111111", "positions_angstrom": [[2.274, 10.21, 13.259], [6.539, 2.071, 11.306], [5.775, 4.204, 5.67], [0.482, 7.724, 6.314], [7.397, 4.171, 7.68], [2.876, 3.681, 10.067], [5.509, 9.825, 10.785], [1.992, 8.765, 14.023], [5.682, 3.234, 12.106], [7.151, 4.893, 6.233], [1.87, 5.605, 8.549], [2.647, 4.184, 8.559], [4.549, 8.046, 6.571], [10.038, 4.964, 7.545], [6.749, 2.51, 9.756], [6.584, 5.579, 10.852], [6.306, 6.865, 10.01], [0.224, 9.252, 5.769], [7.76, 7.618, 9.703], [6.677, 8.81, 7.684], [5.738, 0.672, 11.71], [1.114, 0.074, 6.222], [10.056, 5.0, 5.914], [2.691, 8.866, 8.474], [0.391, 0.531, 7.59], [0.615, 3.551, 11.422], [2.132, 2.983, 11.308], [0.072, 7.45, 7.889], [1.223, 1.496, 5.44], [10.285, 5.772, 10.084], [10.479, 0.688, 12.37], [8.544, 4.627, 5.409], [2.771, 8.88, 10.067], [0.797, 4.043, 5.433], [2.149, 1.399, 11.126], [3.434, 2.932, 5.725], [6.581, 10.206, 9.645], [5.918, 7.465, 7.202], [4.088, 4.281, 7.824], [10.306, 6.548, 5.431], [4.132, 5.549, 12.186], [8.363, 1.619, 7.775], [0.286, 5.98, 8.57], [8.061, 1.921, 11.901], [2.669, 10.062, 6.275], [4.421, 4.053, 12.782], [9.507, 0.617, 8.397], [7.537, 9.067, 9.03], [5.611, 6.534, 8.495], [2.092, 7.518, 6.262], [8.942, 9.605, 8.502], [4.738, 3.371, 6.627], [8.474, 9.829, 11.478], [9.727, 1.141, 9.926], [7.131, 2.637, 8.165], [1.788, 3.089, 7.687], [9.451, 5.396, 12.53], [5.706, 2.26, 7.398], [6.842, 6.506, 6.265], [3.015, 3.258, 12.64], [3.931, 9.919, 10.462], [9.14, 0.783, 11.418], [2.924, 6.621, 12.059], [2.996, 7.386, 10.631], [1.494, 5.868, 12.105], [3.006, 7.675, 13.281], [5.673, 8.17, 10.948], [1.414, 9.453, 10.844], [1.465, 0.209, 11.946], [0.159, 5.107, 11.551], [1.808, 2.898, 6.049], [3.081, 8.616, 6.909], [0.982, 0.205, 18.472], [2.673, 9.007, 24.104], [6.17, 2.712, 20.283], [6.173, 9.005, 24.1], [6.518, 9.833, 16.669], [0.935, 6.831, 19.999], [0.947, 8.192, 18.346], [4.424, 2.607, 23.666], [2.632, 2.709, 20.121], [4.417, 1.613, 19.938], [9.657, 0.204, 20.412], [2.652, 8.015, 20.233], [4.426, 4.077, 22.275], [7.926, 4.076, 22.284], [6.151, 4.192, 18.832], [2.682, 6.564, 24.049], [2.702, 5.455, 20.414], [0.923, 4.08, 22.288], [7.923, 2.603, 23.671], [4.333, 8.214, 18.335], [6.269, 0.198, 20.248], [9.673, 6.563, 24.056], [4.374, 6.857, 19.974], [0.922, 1.588, 19.941], [4.811, 4.214, 14.328], [0.912, 5.456, 18.565], [4.385, 5.528, 18.436], [2.677, 3.755, 24.096], [7.927, 1.35, 22.085], [5.986, 9.374, 18.671], [4.432, 6.605, 22.09], [0.916, 1.354, 22.09], [7.963, 5.61, 18.41], [6.176, 5.194, 22.572], [0.921, 9.325, 22.29], [7.926, 6.603, 22.094], [6.076, 7.966, 20.184], [4.422, 9.325, 22.284], [9.671, 3.754, 24.104], [9.662, 4.251, 18.795], [2.674, 4.205, 18.685], [4.425, 7.856, 23.677], [2.655, 9.446, 18.788], [0.923, 7.858, 23.684], [9.673, 5.195, 22.58], [2.66, 0.186, 20.434], [6.175, 1.311, 24.036], [7.924, 7.855, 23.68], [4.422, 1.35, 22.084], [9.718, 2.745, 20.206], [7.926, 9.322, 22.286], [6.175, 6.561, 24.05], [9.775, 9.415, 18.793], [0.922, 2.607, 23.674], [4.473, 3.016, 18.433], [6.174, 10.439, 22.567], [0.926, 6.606, 22.098], [9.671, 9.006, 24.108], [2.672, 10.442, 22.573], [6.171, 3.753, 24.097], [7.906, 6.933, 19.969], [7.753, 3.958, 14.748], [9.5, 9.361, 16.588], [9.629, 5.478, 20.442], [2.672, 1.315, 24.041], [9.672, 10.442, 22.574], [7.947, 1.665, 19.978], [2.676, 5.196, 22.574], [7.9, 8.491, 18.616], [9.67, 1.312, 24.047], [0.874, 2.947, 18.259], [6.171, 5.477, 20.414], [6.24, 4.471, 16.726], [2.614, 4.385, 16.6], [8.115, -0.057, 16.583], [4.316, 0.225, 18.468], [0.9, 3.092, 15.967], [0.441, 8.355, 13.73], [7.969, 4.925, 16.153], [6.013, 2.538, 15.392], [7.303, 5.652, 12.974], [10.75, 7.473, 16.014], [8.344, 0.543, 18.24], [9.625, 4.436, 16.66], [4.235, 5.849, 16.03], [2.195, 8.682, 15.612], [9.728, 7.97, 20.227], [7.885, 3.097, 18.49], [8.008, 6.437, 15.56], [9.81, 8.093, 11.724], [8.203, 1.161, 15.505]]}, "run_times": ["melt and quench of 2 cells with the learned potential PET-MAD, 64 runs (163 atoms): 3,244 to 5,828 s each on 4 vCPUs (AMD EPYC, Intel Xeon).", "r²SCAN relaxation, 127 runs (163 atoms): 108 to 819 s each on 16 vCPUs (AMD EPYC, Intel Xeon).", "HSE06 single point, 4 runs (163 atoms): 756 to 891 s each on 16 vCPUs (AMD EPYC)."]}